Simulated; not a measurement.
{"formula": "AgRuO3", "space_group": "Pmmm", "property": "optical response and colour of a metal", "method": {"name": "r²SCAN", "program": "dft", "known_error": "In our tests on 21 metals, its reflectance near 633 nm missed the measured one by 4 percentage points in the median, but by 19 to 28 in copper, TiN and AuAl₂, and in an earlier test by 38 in VN."}, "notes": ["The spectrum is that of independent particles, without local fields or spin–orbit coupling. The free electrons' damping isn't calculated, but taken as 0.1 eV. The transitions between bands are smeared by 0.1 eV, and their lifetimes, which would smooth peaks and dips, are left out.", "A reflectance is a flat surface's at normal incidence, and the colour is that of its mirror reflection in daylight. They and ε are means over polarisations. The film is free-standing and has that mean ε, and the sunlight is AM1.5G. The sphere is far smaller than the wavelength, and a value for a range is a mean over photon energy. The dip is the lowest clear local minimum from 390 to 750 nm, and its place is only rough.", "r²SCAN puts the filled d bands of Ag too high, so any transitions from them begin too low, in a true metal by some tenths of an eV. These are the figures of the magnetic order that is given, and can change much with that order. The plasma energy and colour can be far off if the moments are false.", "The lowest plasmon is taken as the first energy at which ε₁ rises through zero with an ε₂ under 2, or under 5 if that zero is sharp. The strongest peak of energy loss can lie far higher. Over 8 eV ε₁ often grazes zero, so the plasmon can be many eV wide, and another zero could have counted. Its energy hasn't been tested against measurement.", "The remaining notes are on the crystal's structure and ground state.", "Without a U, r²SCAN can turn an insulating oxide or halide with moments into a metal.", "r²SCAN can give a metal moments that are too large, or that the real one lacks, and can choose the wrong order."], "caution": "The crystal's structure or ground state is in some doubt; see the notes after the results.", "values": {"unscreened_plasma_energy_of_free_electrons_eV": 2.94, "least_unscreened_plasma_energy_over_polarisations_eV": 2.64, "polarisation_of_plasmon_and_onset": "along b", "lowest_plasmon_eV": 9.84, "interband_onset_eV": null, "reflectance_percent": {"450 nm": 37, "550 nm": 35, "633 nm": 33, "650 nm": 34}, "permittivity_at_633_nm": {"ε1": -3.1, "ε2": 7.3}, "dip_in_reflectance": {"wavelength_nm": 400, "reflectance_percent": 28}, "interband_ε2": {"0.5 eV": 6.1, "0.75 eV": 9.1, "1 eV": 21, "1.25 eV": 23, "1.5 eV": 16, "2 eV": 6.8, "3 eV": 3.8, "5 eV": 4.1}, "plasmonic_quality_−ε1/ε2_at_633_nm": 0.43, "colour_CIELAB": {"L*": 65, "a*": -1, "b*": -3, "C*": 3}, "sunlight_absorbed_by_an_opaque_piece_percent": 59, "daylight_through_a_10_nm_film_percent": 55, "width_of_hyperbolic_range_eV": 0.66, "absorption_of_a_small_sphere_in_water_um2_per_um3": {"400 to 700 nm": 16, "700 to 1350 nm": 11}, "mean_interband_ε2_from_800_to_2500_nm": 16}, "structure": {"cell": {"a": 3.056, "b": 3.669, "c": 5.344}, "sites": [["Ag", "1a", 0, 0, 0], ["Ru", "1h", 0.5, 0.5, 0.5], ["O", "1d", 0.5, 0, 0.5], ["O", "2r", 0, 0.5, 0.2542]], "relaxed_in": "r²SCAN", "starting_structure": "a calculated one from the Alexandria database"}, "ground_state": {"method": "r²SCAN", "program": "dft", "energy_above_hull_meV_per_atom": 14, "magnetic_order": "antiferromagnetic"}, "notes_on_the_results": {"notes": ["The free electrons' plasma energy is 2.94 eV (2.7 along a, 3.4 along b and 2.6 along c). The plasmon is given for light polarised along b, where the crystal conducts best. That polarisation's ε₁ first rises through zero at 0.62 eV, but with an ε₂ of 12 that is too damped to count as a plasmon. The lowest zero that is sharp, or has little loss, is the plasmon at 9.84 eV.", "Up to 8 eV, the mean ε₂ of the transitions between bands has local peaks of 28 at 1.1 eV, 5.2 at 3.3 eV and 7.5 at 6.4 eV. For light polarised along b, the ε₂ of the transitions between bands is already over 1 at 0.3 eV, the lowest energy that is looked at, so no onset is given. A clear window, in which it stays under 1 just above the plasmon, is looked for only where the plasmon lies under 5 eV.", "At 633 nm, by axis, ε is 4.6 + 1.9i along a, −15 + 18i along b and 1.4 + 2.2i along c. Depending on the polarisation, it reflects 15% along a, 72% along b and 12% along c, a contrast of 60 points.", "Between 0.5 and 5 eV, a small sphere of it in water absorbs with its most prominent peak at 3.60 eV, where its cross-section for each volume is 43 μm² per μm³ and ε is −2.4 + 3.7i for the polarisation that absorbs most. The sphere's plasmon needs ε₁ near −3.5 and a small ε₂.", "From 2.28 eV to 2.94 eV the crystal is hyperbolic: ε₁ is negative for one polarisation and positive for another, and in both larger in size than ε₂. The loss matters least at 2.76 eV, where ε is 7.1 + 4.2i along a, −6.9 + 5.0i along b and 4.4 + 2.7i along c. Its lower end is set by the negative ε₁, and just beyond it ε is −13 + 13i along b. Its upper end is set by the negative ε₁, and just beyond it ε is −3.7 + 3.8i along b.", "The remaining notes are on the crystal's structure and ground state.", "The crystal lies 14 meV per atom above another structure of this formula, one from our own calculations in space group R-3c.", "The ground state leaves out spin–orbit coupling, which is strong on Ru, and can change or remove the moments, and with them the order and any gap."]}, "run_times": {"this_property": ["r²SCAN single point with independent-particle optics (10 atoms, 768 k-points, 384-point k-mesh for the optics, 103 bands, k·p interpolation between the k-points, spin-polarised): 38 s on 16 vCPUs (AMD EPYC)."]}}